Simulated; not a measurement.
{"series": "Guests making the same hops into vacancies of amorphous Ta₃₆Si₁₄N₅₀, in which only the guest changes", "guest": "Sb", "host": "amorphous Ta₃₆Si₁₄N₅₀", "what": "One Sb atom on a site of Ta, hopping into a vacancy of that site's element beside it. A real glass needn't diffuse by vacancies, which can close up, above all when it's warm.", "method": "Plane-wave PAW DFT in our DFT code, in neutral cells at the host's own lattice, with a Gaussian smearing of 0.1 eV and no vibrational terms. r²SCAN relaxed the atoms to about 0.025 eV/Å, and ran climbing-image elastic bands to 0.06, at the one k-point (¼, ¼, ¼) and without the program's default test that a top has only one unstable direction. Its energies are single points with a search for lower electronic states, on a shifted 2×2×2 mesh, with a smooth cutoff centred on 510 eV, and are extrapolated to no smearing. PBEsol and RPBE have the same structures, scaled to the host's volume in that functional, with no relaxation or search of their own, so a very low barrier can come out negative. They start from r²SCAN's state, or for a foreign guest from V to Ni afresh, with a moment on it.", "search": "The learned potential PET-MAD-S 1.6 tried 24 random vacancies, each with up to three of its nearest like atoms. 20 stayed open at both ends of a hop with a barrier, and each took its easiest such hop. r²SCAN ran 12 of them for the host's own atom, and these are among those that it confirmed. So they aren't a fair sample of all its sites, and probably favour that atom over a guest. A guest starts from that atom's band. The potential also relaxed three bowed paths for it, and r²SCAN ran the lowest that went another way, if that was about as low. Other neighbours' hops, and the vacancy's way back round the guest, weren't tried.", "definitions": "The substitution energy is that of exchanging a host atom for the guest, with both elements as reservoirs. It and the binding count from any lower state to which the host relaxed once its atom was put back (host_settled_by_eV). A vacancy's formation energy is against its own element too. The binding is positive where the guest makes the vacancy cheaper to form. The barrier is the path's top over its start. The activation over the host's own atom is the guest's barrier, less that atom's on the same hop and less the binding. An element's reference is its crystal, relaxed in each functional: rhombohedral Sb; body-centred cubic Ta. A rate is (kT/h) exp(−barrier/kT), with that prefactor assumed, for a guest that is already at the start. It ignores the hop back, and so is no rate of diffusion. Neighbours lie within 0.45 Å of the sum of the two covalent radii. Charges and volumes are Bader's, and are null where the program warned of unstable basins at or beside the guest, and for Be, whose charges proved erratic. Moments are Hirshfeld's, and in a host that is otherwise no magnet a small one on the cell alone may be an artefact. atoms_near lists those within 3.6 Å of the guest, by their x, y and z from it in Å. band is at the one k-point, and gives each image's distance of the guest from its start in Å, and its energy in eV. Of the other bands, an unfinished one was usually stopped as too high, so its top is no saddle, and one to no well ends under 0.05 eV below its top. band's_warnings are the program's own codes. estimated_change_at_a_relaxed_volume_eV comes from the pressures and the bulk modulus, and isn't included in any value.", "lab_check": "This sort of host hasn't been checked. In metallic glasses, changes between guests in the main method's mean activation over the host's own atom missed those in measured activation energies of diffusion by 105% of their size.", "known_errors": "Sites differ, and one guest's barriers in one host scatter by a median 60% of their mean. A missed path leaves a barrier too high. Twice as many bowed paths from another seed moved 48 barriers by a mean of 0.000 eV (0.0% of their mean size). Going from the one k-point to the mesh moved 1309 barriers of voids and vacancies by a mean of 0.05 eV (5% of their mean size), and a 3×3×3 mesh then moved 16 voids' barriers by a mean of 0.02 eV (1% of their mean size). VASP's r²SCAN, on the same structures, differed from 23 barriers by a mean of 0.005 eV (0.5% of their mean size). The test of a top's order left 13 voids' barriers unchanged, 12 of them in metallic glasses. Three more, in trial cells of nitrides, gave no comparison, as the repeat found a lower start. No larger cell was tried.", "the_host": {"cells": "3 periodic cells with no surface, chosen from four or five for a low energy and no strong Bragg peak, though so small a cell can be partly ordered or demixed. Learned potentials quenched them from the melt (NEP89, under 1 GPa, at about 500 K/ps; PET-MAD-S 1.6 at about 200 K/ps), with springs to keep hot anions from pairing. The learned PET-MAD-S 1.6 annealed each briefly and kept whichever of 320 or more local disturbances, swaps of unlike atoms among them, lowered it, and r²SCAN relaxed it to about zero stress. Such a glass can still settle further, and a deposited film can be more porous, less pure or crystalline.", "atoms_in_a_cell": {"N": 56, "Si": 16, "Ta": 40}, "in_r²SCAN_without_spin": {"density_g_cm3": 10.23, "one_cell's_rough_bulk_modulus_GPa": 190, "states_at_the_Fermi_level_per_eV_and_atom": 0.2}}, "over_the_hops": {"on_Ta_sites": {"substitution_energy_eV": {"count": 1, "mean": {"r²SCAN": 3.81, "PBEsol": 3.57, "RPBE": 3.64}, "methods'_agreement_beyond_0.05_eV": {"on_each_member's_sign": {"agree": 1, "disagree": 0}}}, "binding_to_the_vacancy_eV": null, "barrier_eV": null, "activation_over_the_host's_own_atom_eV": null}}, "hops": [{"hop": 1, "cell": 2, "between_sites_of": "Ta", "no_barrier": "The guest hardly rests at its start, as its path rises by under 0.05 eV, on the band or in the single points.", "no_binding": "The pair falls from its start with hardly any barrier, so that is no resting place.", "doubts": ["Some of these results are doubtful; see the notes after them."], "substitution_energy_eV": {"r²SCAN": 3.81, "PBEsol": 3.57, "RPBE": 3.64}, "barrier_of_the_host's_own_atom_eV": {"r²SCAN": 1.01, "PBEsol": 0.99, "RPBE": 1.01}, "vacancy's_formation_energy_with_no_guest_eV": {"r²SCAN": 2.25, "PBEsol": 2.56, "RPBE": 1.8}, "host_settled_by_eV": {"r²SCAN": 0.38}, "in_r²SCAN": {"with_no_vacancy": {"distance_from_the_site_Å": 0.2, "neighbours": {"N": {"count": 4, "shortest_Å": 2.11, "mean_Å": 2.24}, "Ta": {"count": 8, "shortest_Å": 2.7, "mean_Å": 3.14}}, "charge_e": 1.0, "volume_Å³": 16.1, "moment_μB": 0.0}, "at_the_start": {"neighbours": {"N": {"count": 3, "shortest_Å": 2.05, "mean_Å": 2.09}, "Ta": {"count": 5, "shortest_Å": 2.76, "mean_Å": 3.21}}, "charge_e": 1.56, "volume_Å³": 15.9, "moment_μB": 0.0, "atoms_near": "N 1.09 -1.55 0.78; N -1.50 0.92 1.14; N -1.26 -1.21 -1.23; N -0.88 1.51 -2.11; Ta 1.96 1.88 0.47; N 1.11 -0.73 -2.66; Si 0.27 -3.01 0.54; N 1.59 0.64 2.58; N 0.25 2.98 0.79; Ta 2.70 -0.69 1.42; Si -1.48 2.69 0.97; N -1.10 -2.70 1.52; Ta 2.56 0.59 -2.05; Ta -2.41 0.25 -2.38; Ta -3.36 0.44 0.64; N 1.87 2.47 -1.53; Ta -0.30 -2.07 -2.88"}}, "notes_on_the_results": {"doubts": ["The host settled by 0.4 eV around this guest, so its cell is no longer quite the one that other guests met."]}}], "run_times": ["r²SCAN relaxations and elastic bands in our DFT code, for a hop into a vacancy (111 atoms): 35 s on one H200.", "searches for lower electronic states, and single points in r²SCAN, PBEsol and RPBE, in our DFT code, 3 runs (111 to 112 atoms): 42 to 115 s each on one H200.", "a search for paths on the learned potential PET-MAD-S 1.6 (111 atoms): 693 s on 4 vCPUs (AMD EPYC).", "r²SCAN relaxations and elastic bands in our DFT code, for a hop into a vacancy (111 atoms): 40 s on one H100.", "searches for lower electronic states, and single points in r²SCAN, PBEsol and RPBE, in our DFT code, 4 runs (111 to 112 atoms): 38 to 137 s each on one H100.", "r²SCAN relaxations in our DFT code, of a guest on the host's site (112 atoms): 1,928 s on 8 vCPUs (Intel Xeon).", "r²SCAN relaxation of an element's crystal in our DFT code, 2 runs (1 to 2 atoms): 11 to 18 s each on 8 vCPUs (AMD EPYC).", "PBEsol relaxation of an element's crystal in our DFT code, 2 runs (1 to 2 atoms): 8 to 12 s each on 8 vCPUs (AMD EPYC).", "RPBE relaxation of an element's crystal in our DFT code, 2 runs (1 to 2 atoms): 9 to 16 s each on 8 vCPUs (AMD EPYC)."]}